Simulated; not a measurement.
{"step": "SiCH3* → CH3* + Si*", "covered_by": "Si*, 18 in the cell, or 11.8 a nm²", "face": "TaSi₂(10-12)", "about": "Part of a network of reactions for the thermal atomic layer deposition of TaSi2 on itself. The slab was cut from the crystal at rev-vdW-DF2's lattice (a = 4.800, c = 6.586 Å), and is 7.6 Å thick, with its lowest 52% of atoms held and Si outermost. In rev-vdW-DF2 it had the lowest surface energy of 24 endings of 6 low-index faces that aren't polar, each in its smallest cell, at chemical potentials midway between those of the film's equilibria with its two neighbouring solids. In rev-vdW-DF2's tests of this slab with Cl, CO and an adatom, a finer k-mesh than the energies' moved an energy of adsorption by up to 0.009 eV (0.6%), a wider cell (where the site was the same) by 0.01 eV (0.7%), and more held layers by 0.06 eV (3.8%), where the percentages are of those energies' mean size.", "method": "Plane-wave PAW DFT in our DFT code. rev-vdW-DF2 made the structures and vibrations, from starts that learned potentials proposed, and r²SCAN+rVV10, optB88-vdW and RPBE are single points on those structures. optB88-vdW is close kin to rev-vdW-DF2, so their agreement shows little. RPBE has no dispersion, so it binds large fragments too weakly, to the slab and to each other. A star marks what is adsorbed. Energies are electronic, with no zero-point energy unless they say so. PET-MAD ran with D3 dispersion. The slab is Ta27Si60, with its lowest 45 atoms held, in a cell of 1.53 nm² by 25 Å, with a dipole correction. Its k-mesh is 2×2 shifted for structures and 3×3 shifted for energies, which are extrapolated from a Gaussian smearing of 0.2 eV. Each energy had a search for lower electronic states. rev-vdW-DF2's also tested for a magnet, and the other methods have spin only where it found one. In a bond or a structure the slab's atoms are marked (s) and the layer's (l), and z is from the slab's highest atom under the layer alone. Atoms count as bonded within 1.22 times the sum of their covalent radii plus 0.1 Å, and hollows of different stacking aren't told apart. Wavenumbers are with the slab held still, so by the reduced mass the stretch of a bond to one of its atoms is too low, by up to about half where that atom is much the lighter. The layer is held still too, so the stretch of a heavy atom's bond to one of its light atoms can be several times too low. The layer serves as the surface. Its atoms stay near their places in the lowest arrangement found in which all touch the slab, and none of the slab's moves by over about 1.8 Å. Each energy is taken against that layer alone. Whatever the equation names is added to the whole layer. Whether such a layer would form, or last at a process's temperature, isn't tested here. Each reactant and product is at its lowest found, in a cell of its own with the whole layer.", "the_layer_alone_in_rev-vdW-DF2": {"copies_by_their_bonds": {"Si to 1 Si and 1 Ta": 5, "Si to 3 Si and 1 Ta": 4, "Si to 2 Si and 2 Ta": 4, "Si to 1 Si": 2, "Si to 4 Si and 2 Ta": 1, "Si to 1 Si and 2 Ta": 1, "no bond to the slab": 1}, "contacts_of_bonding_length_between_copies": {"Si–Si": 20}, "it_rebuilds_the_face": "It moves atoms of the slab by up to about 1.6 Å."}, "search": "The learned potential PET-MAD began 18 scans and 40 guesses with the bonds half made, and refined the lowest. DFT tried 3 of its lowest paths, and a lower one may exist. Moves between sites are taken to be faster than the step.", "known_errors": ["Against 15 barriers of small molecules on Ru, Rh, Ir and NiAl, derived from measurements (three are those of functionals that match molecular beams, one of them RPBE), the mean absolute error was 0.41 eV (46% of the mean size) in rev-vdW-DF2, 0.50 (55%) in r²SCAN+rVV10, 0.35 (39%) in optB88-vdW and 0.16 (18%) in RPBE. On average rev-vdW-DF2 put the 7 from the gas 0.56 eV (77%) too low, the 5 splittings on the surface 0.29 eV (31%) too low and the 3 recombinations 0.28 eV (22%) too high. In rev-vdW-DF2, 29 differences between them of over 0.2 eV (0.87 on average) were 58% off, and 86% had the right sign. So rev-vdW-DF2 missed our pass mark (0.2 eV and 25%, with differences under 50% off and 85% right in sign). RPBE met it. Trends between faces are barely tested. No measured case had a halogen, a precursor or a large ligand, or was on Mo or a silicide.", "That check is of clean faces. Among spectators only two values were checked, water's binding among O on Ru and CO's barrier to burning among O on Rh (with 0.44 of a layer, against the measured 0.5), and the mean absolute error was 0.18 eV (20% of the mean size) in rev-vdW-DF2, 0.33 (37%) in r²SCAN+rVV10, 0.18 (21%) in optB88-vdW and 0.27 (30%) in RPBE. These are too few for a pass.", "A lower arrangement may exist. A fragment that is no step's reactant has seldom had such a start.", "Of 161 random states and tops on covered faces, a search twice as long from another seed found one lower by over 0.1 eV for 29 (18%), by 1.12 eV at most, and only a higher one for 25. It found one for 1 of the 2 that had none.", "In 14 random cases with no spin in the narrower cells, VASP's r²SCAN+rVV10 gave the saddles' heights over their two ends within 0.008 eV of this program's on average (1.0% of their mean size), and 0.04 eV at worst."], "outcome": "The top is a saddle that was converged on DFT's forces, with a negative curvature along its mode. DFT relaxations from its two sides gave the structures before and after it. Those could stop at 0.05 eV/Å, so either may be a shelf and no true minimum.", "top_above_the_reactants_eV": {"covered": {"rev-vdW-DF2": 1.81, "r²SCAN+rVV10": 1.97, "optB88-vdW": 1.78, "RPBE": 2.06, "range": "0.28 eV, 15% of their mean size (0.19 eV without RPBE)"}, "clean": {"rev-vdW-DF2": 1.6, "r²SCAN+rVV10": 1.75, "optB88-vdW": 1.59, "RPBE": 1.63}}, "top_above_the_products_eV": {"covered": {"rev-vdW-DF2": 2.2, "r²SCAN+rVV10": 2.36, "optB88-vdW": 2.3, "RPBE": 2.45, "range": "0.25 eV, 11% of their mean size (0.16 eV without RPBE)"}, "clean": {"rev-vdW-DF2": 1.35, "r²SCAN+rVV10": 1.53, "optB88-vdW": 1.4, "RPBE": 1.27}}, "reaction_energy_eV": {"covered": {"rev-vdW-DF2": -0.4, "r²SCAN+rVV10": -0.39, "optB88-vdW": -0.52, "RPBE": -0.39, "range": "0.13 eV, 31% of their mean size (0.13 eV without RPBE)", "signs": "agree"}, "clean": {"rev-vdW-DF2": 0.25, "r²SCAN+rVV10": 0.22, "optB88-vdW": 0.2, "RPBE": 0.36}}, "rise_of_the_top_from_the_clean_face_eV": {"rev-vdW-DF2": 0.54, "r²SCAN+rVV10": 0.48, "optB88-vdW": 0.49, "RPBE": 0.71, "range": "0.23 eV, 41% of their mean size (0.06 eV without RPBE)", "signs": "agree"}, "rates": {"about": "By transition-state theory, at kT/h over the highest in free energy of the top and the two sides, with no tunnelling, diffusion or count of equivalent paths. Where two fragments meet, a constant is per site, and is to be multiplied by both coverages. The adsorbate's atoms vibrate harmonically on a rigid slab, with imaginary modes and those under 50 cm⁻¹ raised to that, which understates the entropy of what is loosely bound. They leave out the layer's own vibrations and the entropy of its arrangements.", "°C": [200, 300, 400], "forward": {"rev-vdW-DF2_zero_point_change_to_the_top_eV": -0.07, "rev-vdW-DF2_prefactor_over_the_top_at_300_°C_per_s": "4.4e+12", "log10_rate_constant_per_s": {"rev-vdW-DF2": [-5.9, -2.6, -0.3], "r²SCAN+rVV10": [-7.6, -4.0, -1.5], "optB88-vdW": [-5.6, -2.4, -0.1], "RPBE": [-8.6, -4.8, -2.2], "range": [3.0, 2.4, 2.1], "range_without_RPBE": [2.0, 1.6, 1.4]}}, "backward": {"rev-vdW-DF2_zero_point_change_to_the_top_eV": -0.07, "rev-vdW-DF2_prefactor_over_the_top_at_300_°C_per_s": "5.5e+12", "log10_rate_constant_per_s": {"rev-vdW-DF2": [-10.0, -6.0, -3.2], "r²SCAN+rVV10": [-11.7, -7.4, -4.4], "optB88-vdW": [-11.1, -6.9, -3.9], "RPBE": [-12.7, -8.2, -5.0], "range": [2.7, 2.2, 1.8], "range_without_RPBE": [1.7, 1.4, 1.2]}}}, "in_rev-vdW-DF2": {"apart": {"SiCH3*": "Si to 3 Si", "CH3*": "C to 1 Si", "Si*": "Si to 4 Si"}, "along_the_path": {"before": {"eV_against_the_top_on_the_structures_mesh": -0.99, "parting_C1–Si5_Å": 1.93, "bonded": "Si to 2 Si"}, "top": {"eV_against_the_top_on_the_structures_mesh": 0.0, "parting_C1–Si5_Å": 2.25, "bonded": "C to 1 Si; Si to 3 Si"}, "after": {"eV_against_the_top_on_the_structures_mesh": -0.82, "parting_C1–Si5_Å": 3.45, "bonded": "C to 1 Si; Si to 5 Si and 1 Ta"}}, "at_the_top": {"bonds_to_the_slab_Å": {"C1–Si(l)": [2.13], "Si5–Si(l)": [2.4, 2.43], "Si5–Si(s)": [2.67]}, "own_bonds_Å": {"C1–H2": 1.1, "C1–H3": 1.11, "C1–H4": 1.11, "C1–Si5": 2.25}, "bader_charge_e": -0.16, "bader_charges_e": {"C1": -0.7, "H2": 0.05, "H3": 0.05, "H4": 0.06, "Si5": 0.37}, "work_function_eV": {"the_layer_alone": 4.92, "with_it": 4.69}, "wavenumbers_cm-1": "268i 115 161 205 255 268 365 472 687 1164 1337 1344 2870 2907 3007", "structure_Å": "C1 0.00 0.00 2.18; H2 -0.80 -0.42 2.81; H3 -0.32 0.95 1.72; H4 0.81 0.33 2.87; Si5 1.71 -1.38 1.71; Si(l) -0.31 -1.11 0.39; Si(s) 1.63 -1.00 -0.93; Si(l) 3.09 0.35 0.79"}}, "notes": ["The equation's Si* is a further atom on the whole layer, which is often bound more weakly than the layer's own, and its coverage isn't the layer's."], "doubts": ["Some of these results are doubtful; see the notes after them."], "notes_on_the_results": {"doubts": ["SiCH3* moves distant atoms of the slab or the layer by up to 1.03 Å, so its energy may include a change of the face itself.", "Si* moves an atom of the slab or the layer by 1.28 Å, so it doesn't simply lie on the face as that was cut."]}, "run_times": ["a search for a fragment's layers with the learned potential PET-MAD (120 atoms): 3,167 s on 16 vCPUs (AMD EPYC).", "anneals by molecular dynamics, and relaxations with a learned potential, and not DFT (105 atoms): 94 s on one shared H100.", "relaxations with a learned potential, and not DFT (105 atoms): 2 s on one shared H100.", "rev-vdW-DF2 relaxation of a slab in our DFT code, 5 runs (105 atoms): 73 to 184 s each on 16 vCPUs (AMD EPYC).", "rev-vdW-DF2 single point on a slab in our DFT code, with a search for lower electronic states, 4 runs (105 to 110 atoms): 61 to 643 s each on 16 vCPUs (AMD EPYC, Intel Xeon).", "a search for a fragment's poses with the learned potential PET-MAD (110 atoms): 307 s on 16 vCPUs (AMD EPYC).", "a search for a step's saddles with the learned potential PET-MAD (110 atoms): 1,952 s on 16 vCPUs (AMD EPYC).", "rev-vdW-DF2 search for a saddle and its ends in our DFT code, with the learned potential PET-MAD choosing the steps (110 atoms): 1,859 s on 16 vCPUs (Intel Xeon).", "r²SCAN+rVV10 single point on a slab in our DFT code, with a search for lower electronic states, 2 runs (105 to 110 atoms): 172 to 518 s each on 16 vCPUs (AMD EPYC, Intel Xeon).", "optB88-vdW single point on a slab in our DFT code, with a search for lower electronic states, 2 runs (105 to 110 atoms): 97 to 116 s each on 16 vCPUs (AMD EPYC, Intel Xeon).", "RPBE single point on a slab in our DFT code, with a search for lower electronic states, 2 runs (105 to 110 atoms): 51 to 65 s each on 16 vCPUs (AMD EPYC).", "rev-vdW-DF2 force constants of an adsorbate by finite differences in our DFT code (110 atoms): 724 s on 16 vCPUs (AMD EPYC)."]}